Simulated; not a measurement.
{"formula": "Hf3Zr3FeSn2", "space_group": "P-62m", "property": "electric field gradients and quadrupole couplings", "method": {"name": "r²SCAN", "program": "dft", "known_error": "In our tests on 74 crystals, none a known magnet or with a U, 83 quadrupole couplings lay typically 10% from the measured ones, but small ones can be far off, and in four salts with nearly degenerate d orbitals Fe's Mössbauer splittings were mostly 1.6 to 3 times too large."}, "notes": ["The gradients are for atoms at rest. Vzz is the tensor's principal value of largest size. A coupling is the size of eQVzz/h, for the isotope's tabulated quadrupole moment Q (Stone, IAEA, INDC(NDS)-0833, 2021).", "Spin–orbit coupling is left out, which can move the gradients at and beside Hf and Sn. In our tests it moved some heavy elements' by next to nothing, and Bi's in Bi₂Se₃ by over half.", "The remaining notes are on the crystal's structure and ground state.", "r²SCAN puts the magnetic metals Cr, Fe and Co too low in energy beside many of their compounds, so one that has been made can seem unstable, most of all where that element is among its competing phases.", "r²SCAN can give a metal moments that are too large, or that the real one lacks, and can choose the wrong order."], "caution": "Some of these results are doubtful; see the notes after them.", "structure": {"cell": {"a": 7.891, "c": 3.537}, "sites": [["Hf", "3f", 0.2393, 0, 0], ["Zr", "3g", 0.6069, 0, 0.5], ["Fe", "1b", 0, 0, 0.5], ["Sn", "2c", "1/3", "2/3", 0]], "relaxed_in": "r²SCAN", "starting_structure": "a calculated one from the Open Quantum Materials Database"}, "values": {"sites": {"Hf": {"Vzz_1e21_V_per_m2": -8.76, "asymmetry": 0.07, "Vzz_axis": "along c", "isotope": "177Hf", "quadrupole_coupling_size_MHz": 714, "highest_NQR_line_MHz": 153}, "Zr": {"Vzz_1e21_V_per_m2": 6.21, "asymmetry": 0.63, "isotope": "91Zr", "quadrupole_coupling_size_MHz": 26.4, "highest_NQR_line_MHz": 7.43}, "Fe": {"Vzz_1e21_V_per_m2": 6.28, "asymmetry": 0.38}, "Sn": {"Vzz_1e21_V_per_m2": 13.2, "asymmetry": 0.06}}}, "ground_state": {"method": "r²SCAN", "program": "dft", "energy_above_hull_meV_per_atom": 25, "magnetic_order": "antiferromagnetic"}, "notes_on_the_results": {"notes": ["At Zr, Fe and Sn, a coarser mesh of k-points may change the gradient by up to a quarter, or by 0.04 × 10²¹ V/m² where it is small.", "The gradients are those of the magnetic state, whose order, uneven filling of the orbitals or slight distortion can give a site a gradient or an asymmetry that the structure's symmetry forbids. Where it makes a site's atoms differ, the largest is given. Vzz runs from −8.76 to −8.33 at Hf and from +5.94 to +6.21 at Zr. An NQR line leaves out the hyperfine field of that order, which would split it.", "The remaining notes are on the crystal's structure and ground state.", "In its magnetic order, a distortion strains the crystal by up to 0.5% and shifts atoms by up to 0.09 Å, which is averaged out in the structure that is given."]}, "run_times": {"this_property": ["r²SCAN single point with electric field gradients, 2 runs (18 atoms, spin-polarised): 2.1 min (240 k-points) and 3.4 min (504 k-points) on 16 vCPUs (AMD EPYC)."]}}